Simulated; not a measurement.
{"formula": "La2FeZnC", "space_group": "P4/mmm", "property": "relaxed structure and formation energy", "method": {"name": "r²SCAN", "program": "dft", "known_error": "On magnetic metals in our tests, it missed measured formation enthalpies by 0.08 eV per atom and volumes by 2% on average. Its competing phases and elements may have used any of our builds. Put on one zero, their energies agreed within 0.13 meV per atom in nine of ten, but about one magnetic run in fifty ended in another state."}, "notes": ["A learned potential took the relaxation's first steps, and DFT finished it. No distortion of lower symmetry was looked for, except any that an order of spins or orbitals brings, so the crystal may be unstable against one.", "The hull is built from a list of measured and predicted phases of these elements, in the same method. Most of those were relaxed by a learned potential and then loosely by DFT, which in a few left the potential's cell as it was.", "In our tests the cohesive energies of 22 transition metals missed by 0.4 eV per atom on average, and a compound carries its elements' errors in proportion.", "The states at the Fermi level are averaged over about 0.1 eV.", "Our list of phases has no other structure of this formula, so none was compared.", "r²SCAN puts the magnetic metals Cr, Fe and Co too low in energy beside many of their compounds, so one that has been made can seem unstable, most of all where that element is among its competing phases. In our tests, the formation energies of CoSb, Co₂P, Zr₂Co, HfCo₂, FeGe, FeSi and Cr₃Si lay about 0.1 to 0.2 eV per atom above measured ones, but those of Pt's alloys with Cr or Fe (CrPt₃, FePt, FePt₃ and Fe₃Pt) lay about as far below.", "r²SCAN can give a metal moments that are too large, or that the real one lacks, and can choose the wrong order."], "values": {"formation_energy_eV_per_atom": -0.206, "energy_above_hull_meV_per_atom": 41, "cohesive_energy_eV_per_atom": 4.53, "band_gap_eV": 0.0, "states_at_fermi_level_per_eV_per_atom": 0.68, "unenhanced_sommerfeld_coefficient_mJ_per_K2_per_mol_of_atoms": 1.61, "density_g_per_cm3": 6.32, "volume_Å3_per_atom": 21.6, "magnetic_order": "antiferromagnetic", "kind_of_order_is_decided_in_this_method": true, "net_moment_μB_per_formula_unit": 0.0, "dimensions_of_bonding": 3, "is_polar": false, "nearest_neighbours_Å": {"Fe–C": 1.88, "La–C": 2.68, "La–Zn": 3.27}, "neighbours": {"La": "2 C at 2.68 Å (180° apart), 4 Fe at 3.27 Å, 4 Zn at 3.27 Å and 6 La (2 at 3.75 and 4 at 3.79 Å)", "Fe": "2 C at 1.88 Å (180° apart) and 8 La at 3.27 Å", "Zn": "8 La at 3.27 Å", "C": "2 Fe at 1.88 Å (180° apart) and 4 La at 2.68 Å [CFe₂La₄ octahedron]"}, "shortest_distances_of_other_pairs_Å": {"Fe–Fe": 3.75, "Zn–Zn": 3.75, "Fe–Zn": 3.79}, "lowest_mixture_of_other_formulas": [{"formula": "LaZn", "space_group": "Pm-3m", "share_of_atoms": 0.4, "formation_energy_eV_per_atom": -0.329, "structure_is_from": "the Materials Project"}, {"formula": "La7Fe4C9", "space_group": "C2/m", "share_of_atoms": 0.364, "formation_energy_eV_per_atom": -0.253, "structure_is_by_analogy": true}, {"formula": "Fe", "share_of_atoms": 0.127}, {"formula": "La2C", "space_group": "R-3m", "share_of_atoms": 0.109, "formation_energy_eV_per_atom": -0.223, "structure_is_by_analogy": true}], "energy_above_that_mixture_meV_per_atom": 41}, "structure": {"cell": {"a": 5.364, "c": 3.753}, "sites": [["La", "2e", 0, 0.5, 0.5], ["Fe", "1a", 0, 0, 0], ["Zn", "1c", 0.5, 0.5, 0], ["C", "1b", 0, 0, 0.5]], "relaxed_in": "r²SCAN", "before_relaxation": {"source": "a calculated one from the Alexandria database", "space_group": "P4/mmm", "cell": {"a": 5.332, "c": 3.699}, "sites": [["La", "2e", 0, 0.5, 0.5], ["Fe", "1a", 0, 0, 0], ["Zn", "1c", 0.5, 0.5, 0], ["C", "1b", 0, 0, 0.5]]}}, "notes_on_the_results": {"notes": ["The formation energy is relative to double hcp La, ferromagnetic bcc Fe, hcp Zn and graphite."]}, "run_times": {"relaxation_and_ground_state": ["The learned potential PET-OMat, first guess at the structure, which DFT may not use (5 atoms): 12 s on 4 vCPUs (AMD EPYC).", "r²SCAN single point, 27 runs: from 6 s (5 atoms, 400 k-points, light settings) to 27 s (10 atoms, 216 k-points, spin-polarised, light settings) on 4 vCPUs (AMD EPYC), summing to 7.3 min.", "r²SCAN single point, 3 runs (20 atoms, spin-polarised, light settings): from 12 s (100 k-points) to 18 s (128 k-points) on 16 vCPUs (AMD EPYC), summing to 45 s.", "r²SCAN relaxation, 3 runs (5 atoms, spin-polarised): from 23 s (350 k-points, 5 steps) to 30 s (300 k-points, 8 steps) on 4 vCPUs (AMD EPYC), summing to 82 s.", "r²SCAN relaxation, 4 runs (spin-polarised, 5 steps): from 12 s (10 atoms, 245 k-points) to 15 s (10 atoms, 192 k-points) on 16 vCPUs (AMD EPYC), summing to 55 s.", "r²SCAN single point with band energies (10 atoms, 392 k-points, bands at 100 k-points, spin-polarised): 14 s on 16 vCPUs (AMD EPYC).", "Together these used 66 vCPU-minutes."]}}